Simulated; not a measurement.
{"property": "hyperfine couplings of a paramagnetic defect, as ESR and ENDOR would see them", "host": "monoclinic ZrO₂", "formula": "ZrO2", "defect": "Rh on a site of Zr", "symbol": "Rh_Zr", "charge": 1, "spin_S": "1", "method": "Every coupling is calculated by DFT, and not measured, in the plane-wave PAW program VASP 6.6.1 (a patched build), with the tensors as in Szász, Hornos, Marsman and Gali (Phys. Rev. B 88, 075202). Each is under its method's name: the screened hybrid HSE06; DD-PBE0, an unscreened hybrid with a share of 1/ε∞ = 0.206 of exact exchange (with ε∞ from r²SCAN in our DFT code); the meta-GGA r²SCAN; or the GGA PBEsol. With less exact exchange a trapped carrier tends to spread further. The cell has 144 sites, on r²SCAN's lattice from our DFT code, with the Γ point alone, a cutoff of 400 eV and the PAW files O, Rh_sv_GW and Zr_sv_GW. The starting structure and the spin came from an earlier search over sites, shapes and spins, in r²SCAN and HSE06 in our DFT code. HSE06 relaxed it at that spin, aiming at forces under 0.05 eV/Å. Each method was then made self-consistent at that one structure and spin, from HSE06's orbitals. The contact term includes VASP's perturbative term for the core's polarisation at O and Rh, which VASP finds with a GGA's potential in every method. It leaves out the frozen core's polarisation at Zr. No zero-field splitting is given, since this method can't give one for spins on heavier atoms or on separate anions. The calculation is scalar-relativistic, with no spin–orbit coupling, and so has no g shift and no orbital term. It has no vibrations either. Nuclear spins, moments and abundances are from EasySpin's table, after Stone (IAEA INDC(NDS)-0658 and 0650).", "lab_check": "For transition-metal guests' own nuclei, the method missed its check against 28 measured couplings: HSE06's median error in a coupling's size was 39%, with 8 within 30%. DD-PBE0's was 39%, r²SCAN's 51% and PBEsol's 48%. Even the 16 d³ and d⁵ ions of V to Fe, which have little orbital moment, were all too small in size in HSE06, by 30 to 57%. The 5 d⁷ and d⁸ ions of Co, Ni and Cu, whose orbital term is left out, were all too large, by 15 to 216%. For nuclei other than transition-metal guests' own, the method passed its check against 73 measured couplings of 45 centres: HSE06's median error in a coupling's size was 7%, with 65 within 30%. DD-PBE0's was 7%, r²SCAN's 10% and PBEsol's 19%. HSE06's median error in 16 measured quadrupole couplings' sizes was 8%, and 58 of 71 centres had the point group of their source's model. Signs weren't checked, and many of the measured values were read from abstracts or from others' tables. Another 8 measured centres have no finished calculation.", "known_error": "In tests in HSE06 on a few centres, the largest coupling of the atom with the most spin changed by up to 7% in a cell twice as large (5 centres, in SiC, AlN, Si₃N₄ and HfO₂), by up to 3% with a higher cutoff and finer grids (9 centres), and by under 1% when relaxed further (10). In the first two of those tests, weaker couplings changed by up to 11% and 6%. All of those were at the Γ point. For five more centres in smaller cells of InGaZnO₄, In₂O₃ and ZnO, three of them at a mean-value point, the higher cutoff and finer grids changed none by over 4%. In narrower gaps the spin reaches further, and the errors are larger: for Se⁺ in Si, in PBEsol, 512 sites on a mesh changed the nearest Si's coupling by about 20%, and a weaker one by over a factor of two. Each PAW file was tested on a few small radicals or free ions, against all-electron X2C in PySCF in the same functional, with the coupling's operator by our own code. Each isotope below has VASP's error in a for the worst test with s-like spin, and for the worst with pure p or d spin, whose a comes from polarisation alone, where there was such a test. Those errors are percentages of the all-electron HSE06 value, and a positive one lies on the side away from zero. With p or d spin, much of r²SCAN's and PBEsol's difference from HSE06 in a is this error in the core's treatment, so b and the atoms' spins compare the functionals more fairly. The field gradients weren't tested in that way. Quadrupole couplings of B, Zn, Ga, Ge and In may be somewhat off. Searching 47 defects again, with three times the random moves, found a state that was over 0.1 eV lower at 5 of their 154 stable charges (3%), all in oxides.", "definitions": "Couplings are for H = S·A·I, with the state's whole spin S, and include the sign of the isotope's magnetic moment. The isotropic part a is the contact term. The axial part b is half of the dipolar principal value of largest size, so an axial tensor has a + 2b along its axis and a − b across it. At g = 2, 28.0 MHz splits a line by 1 mT. Vzz is the electric field gradient's principal value of largest size, and η is |Vxx − Vyy|/|Vzz|. In the methods other than HSE06, b and Vzz are from the principal values whose axes lie nearest to HSE06's. An atom's spin is the net spin, in electrons, of all the space that is nearer to it than to any other atom, so a vacancy's is shared among its neighbours. The parts by angular momentum are those within its PAW sphere, which misses much of a diffuse orbital and can take in some of a neighbour's. Places are in Å from the defect's middle. They and the axes are in the Cartesian frame of the primitive cell below. A small v is a vacancy.", "notes": ["Another state, with S = 0, was relaxed too, and in HSE06 lies 0.21 eV above this one.", "Spin lies in the d shell of Rh. Except in high-spin d⁵ and octahedral d³, the missing orbital term can change its couplings by up to a factor of three, or even their sign.", "A small a of Zr is rough, and wasn't used in finding the point group. The couplings were calculated with VASP's fine grid doubled. "], "structure_in_HSE06": {"in_words": "One Rh lies 0.32 Å from a 7-fold site of Zr, with 6 O at 1.82 to 2.14 Å.", "atoms_as_element_x_y_z_spin": ["Rh 0.00 0.00 0.00 1.14", "O -0.87 -1.31 0.91 0.52", "O -0.64 -0.71 -1.65 0.08", "O -1.58 1.08 -0.10 0.09", "O 1.11 1.39 -0.97 0.04", "O 1.61 -1.16 -0.63 0.02", "O 0.79 1.19 1.59 0.03", "O 1.42 -1.37 2.15 0.00"]}, "spin_on_all_atoms_by_element": {"HSE06": {"O": 0.86, "Rh": 1.14, "Zr": 0.0}, "DD-PBE0": {"O": 0.88, "Rh": 1.12, "Zr": 0.0}, "r²SCAN": {"O": 0.92, "Rh": 1.08, "Zr": 0.0}, "PBEsol": {"O": 0.98, "Rh": 1.0, "Zr": 0.02}}, "isotopes": {"¹⁰³Rh": {"I": "1/2", "γ/2π_MHz/T": -1.348, "natural_abundance_percent": 100.0, "tests_on_radicals": {"with pure d spin": {"all_electron_a_in_HSE06_MHz": 95.3, "VASP's_error_percent": {"HSE06": 2, "r²SCAN": 7, "PBEsol": 1}}}}, "¹⁷O": {"I": "5/2", "γ/2π_MHz/T": -5.774, "Q_barn": -0.0256, "natural_abundance_percent": 0.038, "tests_on_radicals": {"with s-like spin": {"all_electron_a_in_HSE06_MHz": -275, "VASP's_error_percent": {"HSE06": 3, "r²SCAN": 15, "PBEsol": 6}}, "with pure p spin": {"all_electron_a_in_HSE06_MHz": -58.8, "VASP's_error_percent": {"HSE06": 5, "r²SCAN": 69, "PBEsol": 19}}, "VASP's_error_in_b_in_HSE06_percent": 2}}, "⁹¹Zr": {"I": "5/2", "γ/2π_MHz/T": -3.975, "Q_barn": -0.176, "natural_abundance_percent": 11.22, "tests_on_radicals": {"with pure d spin": {"all_electron_a_in_HSE06_MHz": 241, "VASP's_error_percent": {"HSE06": 16, "r²SCAN": 58}}, "with s-like spin": {"all_electron_a_in_HSE06_MHz": -255, "VASP's_error_percent": {"HSE06": -12, "r²SCAN": -9, "PBEsol": -10}}, "VASP's_error_in_b_in_HSE06_percent": 0}}}, "about_the_shells": "No symmetry was imposed on the runs. The approximate point group has those of the crystal's operations that keep the nearby atoms within 0.07 Å (0.2 Å in a flexible network, if its bonds match), and the main spins and their couplings within 15%, in HSE06 or on a mesh if one was run. Spins and tensors are averaged over it, since the supercell and its k-point often have less symmetry than the defect. Where they split like nuclei by more than that, the group found is too low. A shell is the nuclei of one element that lie about as far from the defect's middle and whose principal values match within about 5% of the largest, by symmetry or by chance. Its values are their mean, and its place, neighbours and axis are those of one of them. Only the defect's own atoms, those with the most spin and the most strongly coupled are given, and none that lies nearly as close to the defect's image in the next cell. The values are for one frozen structure, whose spin can be gathered on fewer atoms than ESR finds. A real centre that hops or tunnels between like distortions shows their average, and one on another of the host's sites may differ.", "approximate_point_group": "C1", "shells": [{"nucleus": "¹⁰³Rh", "count": 1, "role": "the defect's own and the one with the most spin in HSE06", "place_Å": "0.00 0.00 0.00", "neighbours": "6 O at 1.82 to 2.14 Å", "spin_on_each_atom": {"HSE06": 1.137, "DD-PBE0": 1.12, "r²SCAN": 1.079, "PBEsol": 0.998}, "spin_in_its_sphere_in_HSE06": {"s": 0.003, "d": 1.123, "f": 0.001}, "isotropic_a_MHz": {"HSE06": 38.2, "DD-PBE0": 37.2, "r²SCAN": 35.5, "PBEsol": 23.6}, "core's_part_of_a_in_HSE06_MHz": 12.4, "axial_b_MHz": {"HSE06": -10.7, "DD-PBE0": -10.5, "r²SCAN": -9.52, "PBEsol": -9.46}, "principal_values_in_HSE06_MHz": [51.0, 46.9, 16.8], "axis_of_b_in_HSE06": "0.38 0.69 -0.62"}, {"nucleus": "¹⁷O", "count": 1, "place_Å": "-0.87 -1.31 0.91", "from_the_nearest_atom_with_the_most_spin_Å": 1.82, "neighbours": "1 Rh at 1.82 Å and 2 Zr at 2.37 to 2.43 Å", "spin_on_each_atom": {"HSE06": 0.524, "DD-PBE0": 0.515, "r²SCAN": 0.49, "PBEsol": 0.481}, "spin_in_its_sphere_in_HSE06": {"s": 0.008, "p": 0.431}, "isotropic_a_MHz": {"HSE06": -20.4, "DD-PBE0": -17.6, "r²SCAN": -28.8, "PBEsol": -8.46}, "core's_part_of_a_in_HSE06_MHz": 36.5, "axial_b_MHz": {"HSE06": -22.3, "DD-PBE0": -20.9, "r²SCAN": -17.4, "PBEsol": -15.8}, "principal_values_in_HSE06_MHz": [-65.0, 22.1, -18.3], "quadrupole_coupling_eQVzz/h_MHz": {"HSE06": 3.52, "DD-PBE0": 3.25, "r²SCAN": 2.77, "PBEsol": 2.32}, "η_in_HSE06": 0.87}, {"nucleus": "¹⁷O", "count": 2, "place_Å": "-0.64 -0.71 -1.65", "from_the_nearest_atom_with_the_most_spin_Å": 1.91, "neighbours": "1 Rh at 1.91 Å and 2 Zr at 2.13 to 2.14 Å", "spin_on_each_atom": {"HSE06": 0.085, "DD-PBE0": 0.09, "r²SCAN": 0.096, "PBEsol": 0.107}, "spin_in_its_sphere_in_HSE06": {"s": 0.002, "p": 0.066}, "isotropic_a_MHz": {"HSE06": -5.63, "DD-PBE0": -5.32, "r²SCAN": -7.84, "PBEsol": -3.83}, "core's_part_of_a_in_HSE06_MHz": 5.61, "axial_b_MHz": {"HSE06": -8.85, "DD-PBE0": -8.98, "r²SCAN": -9.05, "PBEsol": -8.82}, "principal_values_in_HSE06_MHz": [-23.3, 4.56, 1.88], "axis_of_b_in_HSE06": "0.56 0.80 -0.23", "quadrupole_coupling_eQVzz/h_MHz": {"HSE06": -6.65, "DD-PBE0": -6.5, "r²SCAN": -6.14, "PBEsol": -5.72}, "η_in_HSE06": 0.13}, {"nucleus": "¹⁷O", "count": 1, "place_Å": "0.79 1.19 1.59", "from_the_nearest_atom_with_the_most_spin_Å": 2.14, "neighbours": "1 Rh at 2.14 Å and 3 Zr at 2.17 to 2.45 Å", "spin_on_each_atom": {"HSE06": 0.029, "DD-PBE0": 0.03, "r²SCAN": 0.033, "PBEsol": 0.037}, "spin_in_its_sphere_in_HSE06": {"s": 0.001, "p": 0.022}, "isotropic_a_MHz": {"HSE06": -2.4, "DD-PBE0": -2.22, "r²SCAN": -3.21, "PBEsol": -1.32}, "core's_part_of_a_in_HSE06_MHz": 1.82, "axial_b_MHz": {"HSE06": -3.35, "DD-PBE0": -3.4, "r²SCAN": -3.59, "PBEsol": -3.46}, "principal_values_in_HSE06_MHz": [-9.11, 1.42, 0.47], "axis_of_b_in_HSE06": "-0.09 -0.12 0.99", "quadrupole_coupling_eQVzz/h_MHz": {"HSE06": -4.56, "DD-PBE0": -4.5, "r²SCAN": -4.25, "PBEsol": -4.11}, "η_in_HSE06": 0.03}, {"nucleus": "¹⁷O", "count": 1, "place_Å": "1.61 -1.16 -0.63", "from_the_nearest_atom_with_the_most_spin_Å": 2.08, "neighbours": "1 Rh at 2.08 Å and 3 Zr at 2.18 to 2.32 Å", "spin_on_each_atom": {"HSE06": 0.016, "DD-PBE0": 0.017, "r²SCAN": 0.019, "PBEsol": 0.024}, "spin_in_its_sphere_in_HSE06": {"s": 0.001, "p": 0.011}, "isotropic_a_MHz": {"HSE06": -2.35, "DD-PBE0": -2.27, "r²SCAN": -2.91, "PBEsol": -1.74}, "core's_part_of_a_in_HSE06_MHz": 0.94, "axial_b_MHz": {"HSE06": -2.56, "DD-PBE0": -2.59, "r²SCAN": -2.75, "PBEsol": -2.57}, "principal_values_in_HSE06_MHz": [-7.46, 0.85, -0.43], "axis_of_b_in_HSE06": "-0.23 0.95 -0.22", "quadrupole_coupling_eQVzz/h_MHz": {"HSE06": -4.53, "DD-PBE0": -4.48, "r²SCAN": -4.33, "PBEsol": -4.1}, "η_in_HSE06": 0.24}, {"nucleus": "¹⁷O", "count": 1, "place_Å": "1.11 1.39 -0.97", "from_the_nearest_atom_with_the_most_spin_Å": 2.03, "neighbours": "1 Rh at 2.03 Å and 3 Zr at 2.19 to 2.32 Å", "spin_on_each_atom": {"HSE06": 0.044, "DD-PBE0": 0.046, "r²SCAN": 0.055, "PBEsol": 0.06}, "spin_in_its_sphere_in_HSE06": {"p": 0.031}, "isotropic_a_MHz": {"HSE06": -0.01, "DD-PBE0": 0.02, "r²SCAN": -2.32, "PBEsol": 0.45}, "core's_part_of_a_in_HSE06_MHz": 2.67, "axial_b_MHz": {"HSE06": 2.81, "DD-PBE0": 2.79, "r²SCAN": 2.81, "PBEsol": 2.82}, "principal_values_in_HSE06_MHz": [5.61, -3.9, -1.73], "axis_of_b_in_HSE06": "0.77 0.52 -0.38", "quadrupole_coupling_eQVzz/h_MHz": {"HSE06": -4.29, "DD-PBE0": -4.21, "r²SCAN": -3.96, "PBEsol": -3.74}, "η_in_HSE06": 0.17}, {"nucleus": "⁹¹Zr", "count": 1, "place_Å": "2.33 2.44 0.70", "from_the_nearest_atom_with_the_most_spin_Å": 3.45, "neighbours": "7 O at 2.03 to 2.32 Å", "spin_on_each_atom": {"HSE06": 0.001, "DD-PBE0": 0.001, "r²SCAN": 0.001, "PBEsol": 0.002}, "spin_in_its_sphere_in_HSE06": {"s": 0.001, "p": 0.001, "d": -0.001}, "isotropic_a_MHz": {"HSE06": -3.87, "DD-PBE0": -3.97, "r²SCAN": -4.16, "PBEsol": -4.98}, "axial_b_MHz": {"HSE06": -0.72, "DD-PBE0": -0.75, "r²SCAN": -0.86, "PBEsol": -1.0}, "principal_values_in_HSE06_MHz": [-5.3, -3.24, -3.06], "axis_of_b_in_HSE06": "0.72 0.63 0.28", "quadrupole_coupling_eQVzz/h_MHz": {"HSE06": -20.4, "DD-PBE0": -20.3, "r²SCAN": -19.9, "PBEsol": -19.7}, "η_in_HSE06": 0.85}, {"nucleus": "¹⁷O", "count": 1, "place_Å": "-3.43 -1.21 -0.70", "from_the_nearest_atom_with_the_most_spin_Å": 3.71, "neighbours": "4 Zr at 2.14 to 2.29 Å", "spin_on_each_atom": {"HSE06": 0.011, "DD-PBE0": 0.012, "r²SCAN": 0.015, "PBEsol": 0.019}, "spin_in_its_sphere_in_HSE06": {"s": 0.001, "p": 0.01}, "isotropic_a_MHz": {"HSE06": -1.88, "DD-PBE0": -1.93, "r²SCAN": -2.53, "PBEsol": -2.12}, "core's_part_of_a_in_HSE06_MHz": 0.79, "axial_b_MHz": {"HSE06": -0.99, "DD-PBE0": -1.06, "r²SCAN": -1.26, "PBEsol": -1.4}, "principal_values_in_HSE06_MHz": [-3.87, -1.0, -0.77], "axis_of_b_in_HSE06": "0.91 0.31 0.29", "quadrupole_coupling_eQVzz/h_MHz": {"HSE06": -0.78, "DD-PBE0": -0.79, "r²SCAN": -0.85, "PBEsol": -0.86}, "η_in_HSE06": 0.84}], "agreement_between_methods": {"about": "Each is against HSE06. The overlap is 1 − Σ|s − s′|/Σ(|s| + |s′|) over all atoms, and is 1 where their spins are the same. The counts and the mean are over the shells above that have a principal value of 5 MHz or more in HSE06, and the mean is of the changes' sizes, in the principal value whose axis lies nearest to that of HSE06's largest. DD-PBE0 has nearly HSE06's share of exact exchange in this host, so their agreement is little test.", "DD-PBE0": {"overlap_of_the_atoms'_spins": 0.99, "shells_with_the_same_sign_of_a": "6 of 7", "same_strongest_shell": true, "mean_change_in_the_largest_principal_value_percent": 2}, "r²SCAN": {"overlap_of_the_atoms'_spins": 0.95, "shells_with_the_same_sign_of_a": "7 of 7", "same_strongest_shell": true, "mean_change_in_the_largest_principal_value_percent": 15}, "PBEsol": {"overlap_of_the_atoms'_spins": 0.91, "shells_with_the_same_sign_of_a": "6 of 7", "same_strongest_shell": true, "mean_change_in_the_largest_principal_value_percent": 20}}, "host_crystal": {"space_group": "P2_1/c", "primitive_cell_Å": ["5.1534 0.0000 -0.0098", "0.0000 5.2249 0.0000", "-0.8617 0.0000 5.2606"], "supercell_matrix": [[-1, -2, -1], [1, -2, 1], [-2, 1, 1]], "nearest_image_Å": 12.5}, "run_times": ["a rough start in PBEsol or PBEsol+U, an HSE06 relaxation, and the couplings in HSE06 and then in the three other methods, in VASP (144 atoms): 12,676 s on 16 vCPUs (Intel Xeon).", "a rough start in PBEsol or PBEsol+U and an HSE06 relaxation of the other state, in VASP (144 atoms): 4,164 s on 16 vCPUs (Intel Xeon)."]}